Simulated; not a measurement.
{"formula": "Y2Pd2Pt4Si", "space_group": "I4/mmm", "property": "orbital make-up of the electronic states", "method": {"name": "r²SCAN, with Löwdin's projections of the states", "program": "our DFT code", "known_error": "In our tests on 61 crystals, our DFT code and VASP agreed within 0.05 eV on a centre and 1 point on a share nine times in ten, but another choice of orbitals often changes a share by 10 to 60% of itself, and typically moves a centre by 0.1 eV, or by 0.3 for an early metal's d and 0.7 for a metal's p."}, "notes": ["Our DFT code projects the states on free atoms' orbitals, made orthogonal by Löwdin's method, and our own script averages over energy, so counts and shares are approximate.", "A shell's centre is the mean energy of the middle 80% of its filled states, over all its element's atoms, and its marks are the means around their 10% and 90% points. Its count includes its share of the bonds, so a formally empty shell has one too.", "Energies are from the Fermi level, and states are counted down to −12 eV, or −17 for Y 4d and Si 3p. A shell may have gaps between its marks, so its centre is a mean and needn't be a level. Weight in a distant band can pull a mark far out, and the centre too.", "Densities of states are of both spins, and are converged to about 5%, except beside narrow peaks and in dips. Those at the Fermi level are averaged over about 0.1 eV, so beside a steep edge they take in its tail.", "The rest of the states lies in shells that aren't named, such as most elements' outer s, or in no orbital, as between the atoms. Most metals' empty p shells aren't projected on, so their neighbours' counts and shares take in part of that weight.", "The d shell of Y is wide enough to take in part of the neighbours' states, so its weight in the filled states and at the Fermi level can be too high.", "These states are calculated without spin–orbit coupling, which would split Pt 5d."], "structure": {"cell": {"a": 6.102, "c": 8.559}, "sites": [["Y", "4d", 0, 0.5, 0.25], ["Pd", "4e", 0, 0, 0.272], ["Pt", "8h", 0.2682, 0.2682, 0], ["Si", "2a", 0, 0, 0]], "relaxed_in": "r²SCAN", "starting_structure": "a calculated one from the Alexandria database"}, "values": {"filled_shells": {"Y 4d": {"electrons_per_atom": 1.9, "centre_eV": -3.73, "lower_mark_eV": -6.1, "upper_mark_eV": -1.3}, "Pd 4d": {"electrons_per_atom": 9.3, "centre_eV": -3.61, "lower_mark_eV": -5.5, "upper_mark_eV": -1.9}, "Pt 5d": {"electrons_per_atom": 9.1, "centre_eV": -3.81, "lower_mark_eV": -5.6, "upper_mark_eV": -1.9}, "Si 3p": {"electrons_per_atom": 2.8, "centre_eV": -5.12, "lower_mark_eV": -7.2, "upper_mark_eV": -1.1}}, "states_at_the_fermi_level_per_eV_per_atom": 0.41, "mean_states_per_eV_per_atom_in_ranges_from_the_fermi_level": {"−1.5 to 0 eV": 0.33, "−0.3 to 0 eV": 0.42, "0 to 0.3 eV": 0.5, "0 to 1.5 eV": 0.55}, "shares_at_the_fermi_level_percent": {"Pt 5d": 32, "Y 4d": 17, "Pd 4d": 11, "Si 3p": 10, "the rest": 31}, "states_at_the_fermi_level_per_eV_per_atom_of_its_element": {"Y 4d": 0.31, "Pd 4d": 0.2, "Pt 5d": 0.29, "Si 3p": 0.36}}, "ground_state": {"method": "r²SCAN", "program": "our DFT code", "energy_above_hull_meV_per_atom": 72, "magnetic_order": "none"}, "notes_on_the_results": {"notes": ["Within 1.5 eV of the Fermi level the density of states, per eV and atom and averaged over about 0.1 eV, is highest (0.99) at the lower end of that range. Within 1.5 eV of the Fermi level it is lowest (0.099) at −0.90 eV."]}, "run_times": {"this_property": ["Our DFT code, r²SCAN single point with density of states (9 atoms, 8×8×8 k-mesh, 15×15×15 k-mesh for the density of states): 18 s on 16 vCPUs (AMD EPYC)."]}}